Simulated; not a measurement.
{"film": "amorphous In–Ga oxide (In:Ga = 1:5)", "defect": "two H in an oxygen vacancy", "method": "Plane-wave PAW DFT in VASP 6.6.1, with the potentials In_d, Ga_d_GW, Zn, O and H, at 450 eV, in a periodic amorphous cell of about 72 metal atoms, made self-consistent at the one k-point (¼, ¼, ¼). Each run begins with a rough one in PBEsol, which in a charged cell gives a BRMIX warning, as it starts from neutral atoms. Every run is a single point at a structure that r²SCAN relaxed in our DFT code, in a cell that a learned potential had quenched. A defect's structure is a minimum from a search about one site. It needn't be the lowest there, nor its charge the stable one. The cell has one defect for about 100 O, and a uniform background cancels any charge. Its O are matched to the perfect film's by the least movement, which also names any vacant site, and a distance from the defect is from the nearest of that site and its H. r²SCAN and LAK are meta-GGAs, and HSE06 is a screened hybrid. A quadrupole coupling, as NMR sees it, is C_Q = eQV_zz/h, where V_zz is the largest principal value in size of the electric field gradient at the nucleus, with the atoms at rest and no spin. η is that tensor's asymmetry, from 0 to 1, and near 1 the sign of C_Q means little. Q is 2.85783 for ²H, −25.58 for ¹⁷O, 772 for ¹¹⁵In, 107 for ⁷¹Ga and 122 for ⁶⁷Zn, in mb (Pyykkö, Mol. Phys. 116, 1328, 2018), the last good to 8%. The cores are frozen, so their polarisation is left out. The atoms described are any H, any hydroxyl's O, the nearest metal to any H on metal and, where electrons are trapped, the nearby metal or pair of metals whose spheres gain most s electrons in r²SCAN. Beside an H, those must also match the metals that hold the electrons in our DFT code. If that leaves no O or no metal, the most changed one is added, which is that within 4 Å whose 1s level the defect moves most, up or down. In, Ga and Zn count as bonded to O within 2.65, 2.35 and 2.5 Å, and to H within 2.45, 2.2 and 2.25, and H to O within 1.3.", "film's_making": "The film is modelled by 8 cubic, periodic and stoichiometric cells of 180 atoms, with no surface and no hydrogen of their own. A learned potential cooled each from a melt, at 10 K/ps from 1,900 to 700 K, at no pressure. r²SCAN relaxed the cells to zero pressure, though a cube keeps a shear stress of about 1 GPa, and aged them: it put a vacancy (neutral, and +2) or a proton at each O, or a hydride beside each metal atom, relaxed, undid that and relaxed again, and kept any form that was over 0.04 eV lower with no O–O or metal–metal bond. A wider search can still find lower ones. A sputtered or ALD film isn't made so, and its structure may differ.", "known_errors": "Against PySCF's r²SCAN with all electrons in 11 small molecules, the gradients at In, Ga and Zn were on average 10 to 12% too small with the usual potentials, and 2 to 4% with semicore ones, which free the next s and p shells. With either they were about 4% too small at O, and 3% too large at H. In four cells of amorphous InGaZnO₄, semicore potentials raised In's by 10%, Ga's by 9% and Zn's by 4%. No value here is corrected for that. In five defects' cells with the usual potentials, a cutoff of 600 eV or four k-points moved an element's in r²SCAN by under 1% on average. No larger cell was tried, and no second code has repeated a film.", "lab_check": "Against seven measured couplings of Zn, Ga and O in crystalline oxides and hydroxides, r²SCAN's median miss was 20%, which misses our bar of 15%, LAK's 20% and HSE06's 18%. r²SCAN's were 20 to 26% too small at three Ga, 43% at the one Zn, and up to 17% too large at three O. With semicore potentials, which we tried afterwards, its median miss was 18%. We found none at In or H, or in a film.", "series": "Quadrupole couplings: pairs of H in oxygen vacancies in amorphous In–Ga oxide (In:Ga = 1:5)", "cell": {"name": "cell 5, site 147", "atoms_with_no_defect": "In12 Ga60 O108", "side_Å": 12.96, "film's_density_g/cm³": 5.5}, "charge": "+2", "hydrogen_is": "one H on metal and a hydroxyl", "metals_about_the_vacant_site_in_the_perfect_film": "Ga3", "atoms_within_4_Å_of_the_defect_or_described_below,_by_their_numbers_in_this_cell,_xyz_in_Å": "the vacant site: 0.08 0.33 -0.07; H 179: 0.00 0.00 0.00; H 180: -2.14 1.31 0.71; O 72: -1.27 1.75 0.93; Ga 43: -0.88 -1.05 -0.80; O 98: -3.70 0.83 0.70; Ga 36: 1.31 -0.30 1.51; Ga 62: -0.30 2.38 -0.50; Ga 42: -4.19 2.50 1.48; O 78: 1.99 -1.49 0.27; Ga 65: -1.21 2.51 2.72; O 153: -2.85 3.49 2.29; O 127: -1.92 -0.17 -2.02; O 97: 0.06 -1.32 2.49; O 130: 0.98 1.23 2.47; O 166: 0.77 -0.24 -2.81; O 100: 0.87 2.40 -1.99; O 129: -1.95 1.14 3.68; O 85: -0.13 -2.53 -1.59; O 92: -1.50 3.00 -1.70; O 93: -2.10 -2.23 0.00; Ga 15: 2.05 1.08 -2.41; O 86: 0.91 3.35 0.51; In 10: -3.64 -1.53 1.18; Ga 32: -5.05 0.71 -0.60; Ga 60: 1.28 -3.04 -0.57; O 116: -4.75 3.44 0.01; O 87: 3.38 0.48 -1.28; In 1: -3.46 3.49 -1.73; O 125: -5.00 1.68 2.93; Ga 63: -0.96 0.23 -3.57; O 176: -2.66 -1.47 3.08; O 73: -4.58 1.63 -2.09; Ga 68: -1.18 -0.59 3.88; Ga 35: 1.55 3.00 2.25; O 148: -4.64 -1.09 -0.99; O 144: 3.50 1.83 1.08; O 95: 2.92 -0.47 2.60; Ga 64: 3.69 -1.29 -0.83", "nuclei": [{"nucleus": "²H of atom 179", "is": "an H on metal", "neighbours_(and_how_many_O_each_metal_has)": "Ga at 1.59 Å (3 O), Ga at 2.02 Å (4 O); nearest O at 2.35 and 2.50 Å", "C_Q_MHz": {"r²SCAN": 0.074, "LAK": 0.077, "HSE06": 0.076}, "η": {"r²SCAN": 0.33, "LAK": 0.33, "HSE06": 0.34}}, {"nucleus": "²H of atom 180", "is": "a hydroxyl's H", "neighbours_(and_how_many_O_each_metal_has)": "nearest O at 1.002 and 1.62 Å; its O has Ga at 1.84 Å (4 O), Ga at 1.95 Å (4 O)", "C_Q_MHz": {"r²SCAN": 0.183, "LAK": 0.181, "HSE06": 0.183}, "η": {"r²SCAN": 0.11, "LAK": 0.12, "HSE06": 0.11}}, {"nucleus": "¹⁷O of atom 72", "is": "a hydroxyl's O", "neighbours_(and_how_many_O_each_metal_has)": "Ga at 1.84 Å (4 O), Ga at 1.95 Å (4 O); H at 1.002 Å", "from_the_defect_Å": 1.0, "in_the_perfect_film": "Ga at 1.85 Å (5 O), Ga at 1.87 Å (4 O), Ga at 1.98 Å (5 O)", "moved_from_there_Å": 0.73, "in_the_perfect_film_in_r²SCAN": {"C_Q_MHz": 5.57, "η": 0.13}, "C_Q_MHz": {"r²SCAN": 7.3, "LAK": 7.11, "HSE06": 7.43}, "η": {"r²SCAN": 0.39, "LAK": 0.46, "HSE06": 0.38}}, {"nucleus": "⁷¹Ga of atom 43", "is": "the nearest metal to an H on metal", "neighbours": "O at 1.82, 1.84 and 1.88 Å; H at 1.59 Å; nearest metal Ga at 2.87 Å", "from_the_defect_Å": 1.59, "in_the_perfect_film": "O at 1.82, 1.85, 1.85 and 1.88 Å; nearest metal Ga at 2.88 Å", "moved_from_there_Å": 0.07, "in_the_perfect_film_in_r²SCAN": {"C_Q_MHz": 15.4, "η": 0.72}, "C_Q_MHz": {"r²SCAN": 17.6, "LAK": 17.5, "HSE06": 17.9}, "η": {"r²SCAN": 0.59, "LAK": 0.59, "HSE06": 0.59}}], "other_atoms_within_4_Å": {"columns": "the atom (and its neighbours), its distance from the defect in Å, C_Q in MHz in the perfect film in r²SCAN, the same here in r²SCAN, LAK and HSE06, and η here in r²SCAN", "rows": ["O 98 (InGa2) 1.62 4.64 4.00 3.78 4.13 0.30", "Ga 36 (4 O and 1 H, was 5 O) 2.02 18.6 -28.6 -29.0 -30.2 0.47", "Ga 62 (4 O, was 5 O) 2.13 8.9 37.9 38.2 39.2 0.13", "Ga 42 (4 O, was 5 O) 2.49 -12.1 23.1 23.0 23.8 0.58", "O 78 (Ga3) 2.50 -3.33 5.15 4.92 5.26 0.85", "Ga 65 (4 O) 2.52 29.3 -31.6 -31.8 -33.1 0.71", "O 153 (Ga3, was InGa3) 2.79 4.05 5.54 5.14 5.76 0.14", "O 127 (Ga3) 2.79 4.70 4.23 3.97 4.37 0.39", "O 97 (Ga3) 2.82 5.57 5.67 5.33 5.82 0.25", "O 130 (Ga3) 2.84 2.99 3.96 3.84 -4.02 0.97", "O 166 (Ga3) 2.88 6.17 5.44 5.19 5.57 0.18", "O 100 (Ga3, was Ga4) 2.93 -4.65 5.62 5.43 5.72 0.23", "O 129 (InGa2) 2.98 6.22 6.56 6.13 6.80 0.26", "O 85 (Ga3) 3.00 2.57 2.42 2.35 2.54 0.31", "O 92 (InGa2) 3.02 5.16 5.36 5.00 5.57 0.40", "O 93 (InGa2) 3.06 5.32 5.45 5.10 5.64 0.31", "Ga 15 (4 O) 3.15 -16.3 -17.7 -17.6 -18.5 0.14", "O 86 (Ga3) 3.19 5.84 5.72 5.30 5.97 0.07", "In 10 (6 O) 3.24 -256 -316 -313 -332 0.81", "Ga 32 (4 O) 3.24 16.2 -14.2 -14.3 -14.8 0.67", "Ga 60 (5 O) 3.34 23.7 24.3 24.5 24.9 0.17", "O 116 (In2Ga) 3.44 5.30 5.71 5.39 5.89 0.84", "O 87 (InGa2, was Ga3) 3.52 4.97 -4.46 -4.30 -4.56 0.86", "In 1 (5 O) 3.53 -271 274 272 286 0.93", "O 125 (InGa2) 3.64 5.48 5.68 5.42 5.82 0.15", "Ga 63 (4 O) 3.66 19.6 20.0 20.3 20.6 0.68", "O 176 (InGa2) 3.68 5.30 5.47 5.03 5.72 0.23", "O 73 (InGa2) 3.73 5.77 5.98 5.62 6.19 0.33", "Ga 68 (5 O) 3.82 12.8 12.5 12.6 12.8 0.91", "Ga 35 (4 O) 3.83 -17.1 -18.5 -18.9 -19.3 0.48", "O 148 (InGa3) 3.86 2.49 1.74 1.73 1.74 0.56", "O 144 (Ga2) 3.91 5.65 5.37 5.15 5.50 0.62", "O 95 (Ga4) 3.94 -2.80 -3.16 -3.09 -3.23 0.67", "Ga 64 (5 O) 3.99 -13.0 -12.5 -12.6 -13.1 0.94"]}, "run_times": ["r²SCAN ground state, with core levels and field gradients, in VASP, 2 runs (180 to 181 atoms): 674 to 736 s each on 16 vCPUs (AMD EPYC).", "LAK ground state, with core levels and field gradients, in VASP (181 atoms): 1,113 s on 16 vCPUs (AMD EPYC).", "HSE06 ground state, with core levels and field gradients, in VASP (181 atoms): 4,078 s on 16 vCPUs (AMD EPYC)."]}